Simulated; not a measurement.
{"fragment": "C", "formula": "C", "covered_by": "Al*, 13 in the cell, or 14.3 a nm²", "face": "CoAl(110)", "about": "Part of a network of reactions for the thermal atomic layer deposition of CoAl on itself. The slab was cut from the crystal at rev-vdW-DF2's lattice (a = 2.839 Å), and is 6.2 Å thick, with its lowest 50% of atoms held and Al and Co outermost. It's the face that NiAl and RhAl have lowest in rev-vdW-DF2, and its surface energy is 5% above that of CoAl's own lowest, (210), at the middle of the film's range of chemical potentials. In rev-vdW-DF2's tests of this slab with Cl, CO and an adatom, a finer k-mesh than the energies' moved an energy of adsorption by up to 0.02 eV (0.8%), a wider cell (where the site was the same) by 0.006 eV (0.3%), and more held layers by 0.04 eV (1.9%), where the percentages are of those energies' mean size. The clean slab has no moment in rev-vdW-DF2, but r²SCAN+rVV10 has a magnetic state that is 41 meV an atom lower, which isn't used.", "method": "Plane-wave PAW DFT in our DFT code. rev-vdW-DF2 made the structures and vibrations, from starts that learned potentials proposed, and r²SCAN+rVV10, optB88-vdW and RPBE are single points on those structures. optB88-vdW is close kin to rev-vdW-DF2, so their agreement shows little. RPBE has no dispersion, so it binds large fragments too weakly, to the slab and to each other. A star marks what is adsorbed. Energies are electronic, with no zero-point energy unless they say so. PET-MAD ran with D3 dispersion. The slab is Al32Co32, with its lowest 32 atoms held, in a cell of 0.91 nm² by 22.5 Å, with a dipole correction. Its k-mesh is 2×2 shifted for structures and 3×3 shifted for energies, which are extrapolated from a Gaussian smearing of 0.2 eV. Each energy had a search for lower electronic states. rev-vdW-DF2's also tested for a magnet, and the other methods have spin only where it found one. In a bond or a structure the slab's atoms are marked (s) and the layer's (l), and z is from the slab's highest atom under the layer alone. Atoms count as bonded within 1.22 times the sum of their covalent radii plus 0.1 Å, and hollows of different stacking aren't told apart. Wavenumbers are with the slab held still, so by the reduced mass the stretch of a bond to one of its atoms is too low, by up to about half where that atom is much the lighter. The layer is held still too, so the stretch of a heavy atom's bond to one of its light atoms can be several times too low. The layer serves as the surface. Its atoms stay near their places in the lowest arrangement found in which all touch the slab, and none of the slab's moves by over about 1.8 Å. Each energy is taken against that layer alone. Whatever the equation names is added to the whole layer. Whether such a layer would form, or last at a process's temperature, isn't tested here.", "the_layer_alone_in_rev-vdW-DF2": {"copies_by_their_bonds": {"Al to 2 Al and 2 Co": 8, "Al to 2 Al": 3, "no bond to the slab": 2}, "contacts_of_bonding_length_between_copies": {"Al–Al": 30}}, "known_errors": ["Against 9 binding energies of H, O and small molecules on Ru, Rh and Ir, derived from measurements, the mean absolute error was 0.33 eV (29% of the mean size) in rev-vdW-DF2, 0.49 (43%) in r²SCAN+rVV10, 0.33 (29%) in optB88-vdW and 0.29 (25%) in RPBE. In rev-vdW-DF2, all of them were too strong. RPBE's error is mostly that of NH₃ and two alkanes, which it binds too weakly or not at all. In rev-vdW-DF2, 7 differences between them of over 0.2 eV (0.61 on average) were 25% off, and 100% had the right sign. So rev-vdW-DF2 missed our pass mark (0.2 eV and 25%, with differences under 50% off and 85% right in sign). Trends between faces are barely tested. No measured case had a halogen, a precursor or a large ligand, or was on Mo or a compound.", "That check is of clean faces. Among spectators only two values were checked, water's binding among O on Ru and CO's barrier to burning among O on Rh (with 0.44 of a layer, against the measured 0.5), and the mean absolute error was 0.18 eV (20% of the mean size) in rev-vdW-DF2, 0.33 (37%) in r²SCAN+rVV10, 0.18 (21%) in optB88-vdW and 0.27 (30%) in RPBE. These are too few for a pass.", "A lower arrangement may exist. A fragment that is no step's reactant has seldom had such a start.", "Of 161 random states and tops on covered faces, a search twice as long from another seed found one lower by over 0.1 eV for 29 (18%), by 1.12 eV at most, and only a higher one for 25. It found one for 1 of the 2 that had none.", "In 14 random cases with no spin in the narrower cells, VASP's r²SCAN+rVV10 gave the saddles' heights over their two ends within 0.008 eV of this program's on average (1.0% of their mean size), and 0.04 eV at worst."], "search": "The learned potential PET-MAD relaxed 32 starts. Another learned potential relaxed the lowest again, with more starts. DFT relaxed 2 of the proposed structures.", "reaction": "CH4(g) → C* + 2 H2(g)", "its_energy_eV": {"covered": {"rev-vdW-DF2": 1.52, "r²SCAN+rVV10": 1.79, "optB88-vdW": 1.33, "RPBE": 1.93, "range": "0.60 eV, 37% of their mean size (0.46 eV without RPBE)", "signs": "agree"}, "clean": {"rev-vdW-DF2": 1.47, "r²SCAN+rVV10": 1.5, "optB88-vdW": 1.51, "RPBE": 1.95}}, "rise_from_the_clean_face_eV": {"rev-vdW-DF2": 0.05, "r²SCAN+rVV10": 0.29, "optB88-vdW": -0.19, "RPBE": -0.02, "range": "0.48 eV, 349% of their mean size (0.48 eV without RPBE)", "signs": "differ"}, "in_rev-vdW-DF2": {"bonded": "C to 4 Al", "bonded_on_the_clean_face": "C to 3 Al and 2 Co", "bonds_to_the_slab_Å": {"C1–Al(l)": [1.89, 1.91, 2.04, 2.04]}, "bader_charge_e": -2.84, "work_function_eV": {"the_layer_alone": 4.09, "with_it": 4.12}, "wavenumbers_cm-1": "360 463 812", "structure_Å": "C1 0.00 0.00 3.11; Al(l) 1.09 1.54 3.27; Al(l) -1.38 1.00 1.99; Al(l) -1.10 -1.56 3.27; Al(l) 1.41 -0.97 1.99"}, "notes_on_the_results": {"doubts": ["C* moves an atom of the slab or the layer by 0.91 Å, so it doesn't simply lie on the face as that was cut."]}, "run_times": ["a search for a fragment's layers with the learned potential PET-MAD (84 atoms): 1,540 s on 16 vCPUs (AMD EPYC).", "anneals by molecular dynamics, and relaxations with a learned potential, and not DFT (77 atoms): 107 s on one shared H100.", "relaxations with a learned potential, and not DFT, 2 runs (77 to 78 atoms): 1 to 9 s each on one shared H100.", "rev-vdW-DF2 relaxation of a slab in our DFT code, 7 runs (77 to 78 atoms): 40 to 135 s each on 16 vCPUs (AMD EPYC, Intel Xeon).", "rev-vdW-DF2 single point on a slab in our DFT code, with a search for lower electronic states, 3 runs (77 to 78 atoms): 17 to 988 s each on 16 vCPUs (AMD EPYC, Intel Xeon).", "a search for a fragment's poses with the learned potential PET-MAD (78 atoms): 129 s on 16 vCPUs (Intel Xeon).", "r²SCAN+rVV10 single point on a slab in our DFT code, with a search for lower electronic states, 2 runs (77 to 78 atoms): 113 to 134 s each on 16 vCPUs (AMD EPYC).", "optB88-vdW single point on a slab in our DFT code, with a search for lower electronic states, 2 runs (77 to 78 atoms): 29 to 40 s each on 16 vCPUs (AMD EPYC).", "RPBE single point on a slab in our DFT code, with a search for lower electronic states, 2 runs (77 to 78 atoms): 22 to 23 s each on 16 vCPUs (AMD EPYC).", "rev-vdW-DF2 force constants of an adsorbate by finite differences in our DFT code (78 atoms): 56 s on 16 vCPUs (AMD EPYC)."]}